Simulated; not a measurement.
{"formula": "Cs2K2ZnBi2", "space_group": "R-3m", "property": "spin–orbit splittings at the band edges", "method": {"name": "r²SCAN with spin–orbit coupling", "program": "dft", "known_error": "In our tests on 11 semiconductors with no atom heavier than tellurium, r²SCAN's split-off energies were typically 5% under the measured ones (in Carrier and Wei, arXiv:cond-mat/0403409), while its gaps are usually too narrow, and its spin splittings have had only one test against measurement (Sakano et al., arXiv:1205.3005)."}, "notes": ["The bands, and so the gap, were made self-consistent with spin–orbit coupling, with no atom moved.", "The crystal has an inversion, which with time reversal keeps every level twofold, so no band's spins are split.", "Coordinates of k are in the reciprocal axes of the conventional cell.", "The remaining notes are on the crystal's structure and ground state.", "Without spin–orbit coupling, the gap in r²SCAN+rVV10 of a compound of Pb, Bi or Po can be far wider than the real one, as it is in PbTe and Bi₂Te₃.", "With spin–orbit coupling a gap in r²SCAN+rVV10 is usually too narrow, so it needn't be nearer the real one than the gap without."], "structure": {"cell": {"a": 6.341, "c": 28.918}, "sites": [["Cs", "6c", 0, 0, 0.3709], ["K", "6c", 0, 0, 0.2091], ["Zn", "3a", 0, 0, 0], ["Bi", "6c", 0, 0, 0.0882]], "relaxed_in": "r²SCAN+rVV10", "starting_structure": "a calculated one from the Open Quantum Materials Database"}, "values": {"r²SCAN_gap_without_the_coupling_eV": 0.99, "r²SCAN_gap_with_the_coupling_eV": 0.75, "valence_top_at": "zone-boundary point k = (0, 0, 1.5)", "conduction_bottom_at": "Γ", "valence_spin_splitting_meV": 0, "valence_spin_splitting_coefficient_α_eV_Å": 0, "conduction_spin_splitting_meV": 0, "conduction_spin_splitting_coefficient_α_eV_Å": 0}, "ground_state": {"method": "r²SCAN+rVV10", "program": "dft", "energy_above_hull_meV_per_atom": 20, "magnetic_order": "none"}, "notes_on_the_results": {"notes": ["Without the coupling, neither edge is a threefold level that lies clear of the other bands, so no split-off energy is given."]}, "run_times": {"this_property": ["r²SCAN single point, 2 runs (7 atoms): 8 s (32 k-points) and 13 s (108 k-points) on 4 vCPUs (Intel Xeon).", "r²SCAN single point with band energies, 2 runs (7 atoms, 108 k-points): 13 s (bands at 9 k-points) and 21 s (bands at 48 k-points) on 4 vCPUs (Intel Xeon).", "r²SCAN+SOC single point with band energies (7 atoms, 49 k-points, with a search for the band edges over many further k-points): 15 s on 16 vCPUs (Intel Xeon).", "Together these used 7.7 vCPU-minutes."]}}